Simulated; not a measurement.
{"formula": "KUOS2", "space_group": "P2_1/m", "property": "refractive index and optical absorption", "method": {"name": "r²SCAN+rVV10 by independent particles, moved to HSE06's gap, without excitons, local fields, phonons or spin–orbit coupling", "program": "dft", "known_error": "We have no test on magnets, and in our tests on 54 other crystals with direct gaps over 1.2 eV, it missed the refractive index measured below the gap by 3% on average."}, "notes": ["Spin–orbit coupling, which is left out, splits a partly filled f shell, and may change the gap and this spectrum markedly.", "The onsets share the error of HSE06's gap. We have no test on such magnets, and in our tests on four magnetic dioxides of actinides HSE06 missed the measured gap by 0.3 eV on average.", "The remaining notes are on the crystal's structure and ground state.", "A partly filled 5f shell has several states in r²SCAN, and a calculation can end in one that is up to 0.1 eV per atom above the lowest, with another gap and another ranking of the magnetic orders.", "The ground state's moments on uranium are the spins alone, without the orbital moments that spin–orbit coupling brings. The real moments on uranium, and their order, may be quite different, or they may vanish.", "r²SCAN puts the filled 5f levels of uranium too high and the empty ones too low, so the real gap may be much wider than r²SCAN's.", "With spin–orbit coupling a gap in r²SCAN+rVV10 is usually too narrow, so it needn't be nearer the real one than the gap without.", "r²SCAN+rVV10 can choose the wrong magnetic order, or give one to a crystal that really has none."], "caution": "Some of these results are doubtful; see the notes after them.", "structure": {"cell": {"a": 7.336, "b": 4.072, "c": 8.614, "beta": 105.27}, "sites": [["K", "2e", 0.1964, 0.25, 0.3153], ["U", "2e", 0.3069, 0.25, 0.8197], ["O", "2e", 0.0469, 0.25, 0.7576], ["S", "2e", 0.6589, 0.25, 0.3697], ["S", "2e", 0.6856, 0.25, 0.9592]], "relaxed_in": "r²SCAN+rVV10", "starting_structure": "a calculated one from the Alexandria database"}, "values": {"refractive_index_at_long_wavelengths": 2.06, "electronic_permittivity": 4.23, "refractive_index_at_589_nm": 2.13, "refractive_index_at_589_nm_by_polarisation": {"at 30° from a": 1.98, "at 46° from c": 2.12, "along b": 2.27}, "birefringence_at_long_wavelengths": 0.245, "birefringence_at_589_nm": 0.292, "abbe_number": 20, "onset_of_direct_absorption_at_1_per_μm_eV": 3.13, "onset_above_band_gap_eV": 0.12, "onset_of_direct_absorption_at_10_per_μm_eV": 4.46, "direct_absorption_at_589_nm_per_μm": 0, "efficiency_of_an_ideal_solar_cell_0.5_μm_thick_by_direct_absorption_percent": 1.7}, "ground_state": {"method": "r²SCAN+rVV10", "program": "dft", "energy_above_hull_meV_per_atom": 60, "magnetic_order": "antiferromagnetic"}, "notes_on_the_results": {"notes": ["Every transition is moved up by 2.06 eV, which makes the least direct gap 3.08 eV, as in HSE06. The band gap in HSE06 is 3.00 eV, and without phonons nothing is absorbed between the two.", "The transition across r²SCAN+rVV10's least direct gap is forbidden or nearly so: its Kane energy 2|p|²/m is under 0.01 eV. No transition at that point up to 3.0 eV higher has a mean Kane energy of 1 eV.", "Some polarisation reaches 1 per μm at 3.10 eV, and at 4.21 eV all of them do, a spread of 1.11 eV. The first polarisation lies at 34° from b and the last at 28° from a, 82° apart. In between, the strongest absorption falls back to 0.01 per μm, at 3.48 eV.", "Up to 10 eV, the mean ε₂, smoothed by 0.1 eV, has peaks of 4.7 at 5.3 eV and 4.9 at 8.8 eV.", "Sunlight (AM1.5G) offers 1.8 mA/cm² above the band gap of 3.00 eV, of which a film 500 nm thick on a mirror, with no reflection at its front, absorbs 0.7 by direct transitions. With only the radiative loss of a perfect absorber with that gap, a film's efficiency would be 1.7%. That is as uncertain as the absorption near the edge.", "The shift exceeds the gap that it corrects, so the strength of the absorption near the edge is uncertain. Where that absorption is strong, the index is uncertain too, even at long wavelengths. In a magnet one shift for all transitions is crude, and those within an ion's own shell, which colour many such crystals, are missing. With uranium, spin–orbit coupling could lower the edge by anything from almost nothing to about 1.2 eV, and no value from this spectrum is corrected for that. If p, d or f levels of uranium form a band edge, spin–orbit coupling mixes them, which can brighten a weak or forbidden transition, though not one that parity forbids, and can shrink the spread between polarisations. r²SCAN+rVV10 misplaces the f levels of uranium, so the transitions from or to them are unreliable."]}, "run_times": {"this_property": ["HSE06 single point with band energies, 2 runs (20 atoms, 20 k-points, bands at 7 k-points, spin-polarised): 6.6 to 8.9 min each on 32 vCPUs.", "PBEsol+U single point, 2 runs (20 atoms, 6 k-points, spin-polarised): 20 s to 3.0 min each on 4 vCPUs (Intel Xeon).", "PBEsol+U search for the lowest filling of the orbitals (20 atoms, 6 k-points, spin-polarised, light settings): 3.7 min on 4 vCPUs (AMD EPYC).", "r²SCAN+rVV10 single point with independent-particle optics, 2 runs (20 atoms, 80 k-points, spin-polarised): 2.0 min (1 k-point for the optics, 78 empty bands) and 31 min (139 empty bands, k·p interpolation between the k-points) on 16 vCPUs.", "Together these used 18 vCPU-hours."]}}